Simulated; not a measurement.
{"material": "amorphous Zr₆₅La₃₅ oxide", "family": "amorphous high-κ oxides", "design": {"base": "Zr", "second": "La", "second_percent": 35, "third": null, "third_percent": 0, "fourth": null, "fourth_percent": 0, "nitrogen": 0}, "nominal_atomic_percent": {"La": 12.39, "O": 64.6, "Zr": 23.01}, "method": "One cell of this glass, which learned potentials quenched from the melt and DFT then relaxed. One cell's values scatter about the glass's. Springs kept the hot anions from pairing. So fast a quench leaves more disorder than a real glass has, and the composition may really crystallise or unmix. VASP then calculated the cells in r²SCAN+rVV10 at one k-point, without spin. A cell counts as relaxed if no force is over 0.15 eV/Å. A learned potential proposes how the ions follow a strain or a field, and directions in which it slides are pinned. That can leave one cell's modulus a fifth too high. The moduli are Voigt's averages, an upper bound. Neighbours are counted within 1.32 times the cation's usual distance to its three nearest anions, and their means are over the cations. The mean bond length averages each kind of bond's median. The formation energy is from the elements' crystals and molecules, whose runs had their own cutoff and k-meshes, with no correction. The electrons' responses are plain r²SCAN's. The spectrum is of independent electrons on a finer mesh, with the empty bands raised by HSE06's shift. Tauc's line is fitted where α is 30,000 to 200,000 per cm, and no gap is given where it ends well below the cells' lowest transitions. The index is at 633 nm, from ε∞ in a finite field, with that spectrum's dispersion.", "check_against_measurements": {"summary": "Against measurements on dense films and bulk glasses of oxides and oxynitrides, this method's mean error, and its root-mean-square error in a change, were: density 1% low and 5% (45 cases); Young's modulus 18% low and 21% (29 cases); index 1% high and 3% (34 cases); dielectric constant κ 3% low and 37% (76 cases); Tauc gap 13% low and 23% (31 cases, and 1 with no value). Over amorphous materials of all sorts, they were 1% high and 2% for 50 bond lengths, and 1% high and 13% for 53 coordination numbers. No formation energy or thermal conductivity was compared.", "properties": {"density": {"bar": "met", "least_change_taken_as_resolved": "12%"}, "Young's modulus": {"bar": "missed, with an error in a change of 21% (23% among films), against a bar of 11% and 64% for predicting no change", "least_change_taken_as_resolved": "26%"}, "refractive index": {"bar": "missed, with an error in a change of 4.1% among films, against a bar of 3.5% and 19% for predicting no change", "least_change_taken_as_resolved": "7%"}, "dielectric constant κ": {"bar": "missed, with an error in a change of 37% (45% among films), against a bar of 15% and 90% for predicting no change", "least_change_taken_as_resolved": "57%"}, "Tauc gap": {"bar": "missed, with an error in a change of 23%, against a bar of 9% and 39% for predicting no change", "least_change_taken_as_resolved": "26%"}, "mean bond length": {"bar": "missed, with an error in a change of 2.7% among films, against a bar of 2% and 22% for predicting no change", "least_change_taken_as_resolved": "4%"}, "mean coordination number": {"bar": "missed, with an error in a change of 13% (15% among films), against a bar of 10% and 69% for predicting no change", "least_change_taken_as_resolved": "17%"}}}, "known_limit": "In the comparison with measurements, five of nine films with much La or Zr had a calculated κ of 1.6 to 1.8 times the measured one, though two of LaLuO₃ had a third too little. So a rise in κ that comes from adding either may not be real.", "atoms_in_the_cell": {"La": 12, "O": 62, "Zr": 22}, "density_g_per_cm3": 5.805, "youngs_modulus_gpa": 134.155, "mean_coordination": 6.647, "mean_bond_length_angstrom": 2.278, "formation_energy_ev_per_atom": -3.737, "static_dielectric_constant": 24.277, "refractive_index": 2.136, "tauc_gap_ev": 5.198, "bulk_modulus_gpa": 114.772, "shear_modulus_gpa": 51.393, "electronic_dielectric_constant": 4.415, "hse06_gap_between_levels_at_gamma_ev": 5.168, "failures": [], "structure_from_the_learned_potential": {"cubic_cell_side_angstrom": 11.018, "positions_angstrom": {"La": [[0.3, 6.271, 2.145], [3.106, 2.876, 7.561], [2.31, 6.717, 7.272], [6.082, 6.544, 7.292], [10.273, 1.37, 5.81], [8.099, 5.266, 10.874], [4.332, 10.533, 8.222], [8.138, 5.001, 4.273], [4.523, 10.442, 1.819], [0.698, 10.576, 1.888], [9.924, 2.723, 1.647], [7.843, 9.896, 7.183]], "O": [[5.598, 10.591, 5.98], [2.53, 0.012, 6.718], [7.912, 1.136, 1.453], [4.154, 7.647, 5.757], [1.376, 6.243, 4.29], [2.463, 9.07, 8.639], [9.55, 7.207, 3.653], [0.269, 3.291, 8.848], [3.052, 4.725, 6.005], [3.774, 6.741, 0.665], [6.303, 1.595, 3.442], [9.434, 9.733, 2.992], [10.606, 4.417, 3.38], [10.507, 9.947, 10.86], [1.353, 2.424, 5.597], [4.003, 2.054, 5.087], [5.114, 4.0, 8.891], [7.035, 6.577, 9.341], [4.097, 6.878, 9.083], [8.477, 9.077, 9.431], [3.819, 5.983, 3.606], [9.756, 1.536, 10.569], [8.206, 3.553, 8.257], [1.398, 8.465, 5.716], [1.072, 1.771, 0.706], [7.912, 0.84, 5.478], [6.776, 9.707, 3.306], [2.514, 9.64, 0.817], [7.296, 0.546, 9.175], [10.593, 4.642, 0.546], [3.576, 9.928, 4.242], [2.46, 4.883, 8.807], [0.69, 10.804, 4.421], [8.054, 4.102, 2.034], [1.114, 7.054, 10.593], [5.322, 1.683, 7.569], [4.549, 8.218, 2.853], [2.419, 4.277, 0.27], [9.836, 3.683, 5.759], [9.748, 1.407, 3.507], [2.648, 0.819, 2.632], [1.123, 8.474, 2.969], [6.868, 6.846, 3.399], [6.012, 8.851, 8.272], [2.513, 3.593, 3.258], [7.132, 2.986, 10.779], [7.005, 8.208, 5.887], [7.457, 9.601, 0.739], [2.551, 1.34, 9.226], [4.787, 9.38, 10.588], [6.023, 3.743, 5.596], [0.441, 5.399, 6.762], [8.258, 5.882, 6.506], [10.934, 0.359, 8.06], [6.723, 7.163, 0.897], [0.046, 8.214, 8.229], [9.992, 5.885, 9.275], [9.404, 7.316, 0.839], [5.668, 4.32, 3.052], [10.001, 9.704, 6.113], [5.491, 4.734, 0.634], [4.579, 1.952, 1.095]], "Zr": [[2.823, 7.772, 4.081], [10.271, 8.087, 10.02], [6.344, 2.904, 1.656], [0.934, 9.758, 7.305], [5.983, 1.692, 5.552], [9.587, 4.843, 7.451], [8.031, 0.363, 3.342], [0.752, 4.95, 9.985], [8.062, 8.148, 2.298], [8.547, 10.977, 10.668], [6.666, 2.587, 8.92], [2.526, 0.578, 4.745], [4.167, 4.117, 4.439], [5.537, 8.94, 4.779], [4.062, 5.165, 10.22], [2.994, 8.225, 10.522], [0.578, 1.486, 9.619], [6.594, 8.397, 10.199], [5.25, 6.255, 2.149], [10.679, 8.75, 4.482], [0.83, 4.369, 4.999], [2.728, 2.621, 1.524]]}}, "structure_relaxed_by_dft": {"cubic_cell_side_angstrom": 11.01, "positions_angstrom": {"La": [[0.303, 6.263, 2.132], [3.076, 2.868, 7.564], [2.317, 6.724, 7.262], [6.056, 6.502, 7.283], [10.271, 1.354, 5.798], [8.101, 5.25, 10.856], [4.357, 10.536, 8.226], [8.155, 5.02, 4.261], [4.52, 10.43, 1.815], [0.688, 10.568, 1.899], [9.911, 2.729, 1.648], [7.841, 9.875, 7.173]], "O": [[5.621, 10.59, 5.989], [2.546, 0.031, 6.72], [7.894, 1.127, 1.45], [4.162, 7.616, 5.754], [1.365, 6.245, 4.303], [2.479, 9.07, 8.627], [9.535, 7.19, 3.634], [0.283, 3.275, 8.834], [3.039, 4.722, 6.008], [3.776, 6.743, 0.66], [6.305, 1.606, 3.452], [9.426, 9.719, 3.003], [10.604, 4.407, 3.37], [10.494, 9.963, 10.85], [1.362, 2.409, 5.584], [4.013, 2.063, 5.074], [5.123, 4.03, 8.869], [7.02, 6.563, 9.331], [4.096, 6.88, 9.071], [8.475, 9.068, 9.42], [3.789, 5.972, 3.584], [9.724, 1.555, 10.548], [8.201, 3.577, 8.279], [1.416, 8.463, 5.709], [1.048, 1.753, 0.723], [7.917, 0.852, 5.481], [6.769, 9.699, 3.299], [2.504, 9.625, 0.83], [7.262, 0.541, 9.158], [10.594, 4.63, 0.526], [3.596, 9.929, 4.251], [2.468, 4.878, 8.801], [0.697, 10.785, 4.442], [8.044, 4.109, 2.027], [1.122, 7.051, 10.587], [5.292, 1.7, 7.57], [4.543, 8.209, 2.857], [2.416, 4.268, 0.264], [9.84, 3.676, 5.755], [9.754, 1.385, 3.494], [2.65, 0.815, 2.637], [1.122, 8.46, 2.964], [6.85, 6.856, 3.408], [6.0, 8.832, 8.265], [2.51, 3.578, 3.249], [7.115, 2.982, 10.774], [6.994, 8.193, 5.89], [7.439, 9.592, 0.736], [2.547, 1.342, 9.255], [4.783, 9.383, 10.583], [6.011, 3.765, 5.61], [0.447, 5.393, 6.772], [8.242, 5.862, 6.49], [10.927, 0.359, 8.047], [6.728, 7.146, 0.896], [0.08, 8.207, 8.227], [9.987, 5.895, 9.26], [9.411, 7.309, 0.829], [5.66, 4.323, 3.059], [10.003, 9.684, 6.114], [5.484, 4.723, 0.637], [4.578, 1.938, 1.09]], "Zr": [[2.822, 7.771, 4.072], [10.266, 8.084, 10.008], [6.33, 2.908, 1.663], [0.955, 9.76, 7.293], [5.985, 1.705, 5.564], [9.578, 4.842, 7.446], [8.023, 0.364, 3.342], [0.756, 4.949, 9.956], [8.049, 8.141, 2.291], [8.524, 10.982, 10.656], [6.653, 2.603, 8.917], [2.528, 0.599, 4.736], [4.16, 4.126, 4.44], [5.533, 8.933, 4.777], [4.064, 5.169, 10.214], [2.986, 8.229, 10.512], [0.564, 1.47, 9.629], [6.583, 8.383, 10.184], [5.244, 6.252, 2.145], [10.666, 8.725, 4.48], [0.829, 4.365, 5.003], [2.721, 2.611, 1.511]]}}, "run_times": ["melt and quench on the learned potential PET-MAD-S 1.6 (with VASP's single points, to correct its pressure), 6 runs (96 to 99 atoms): 5,118 to 7,387 s each on 4 vCPUs (AMD EPYC).", "r²SCAN+rVV10 relaxation in VASP, 6 runs (96 to 99 atoms): 428 to 1,332 s each on 16 vCPUs (AMD EPYC).", "r²SCAN response to a field in VASP, 4 runs (96 to 99 atoms): 2,506 to 4,077 s each on 16 vCPUs (AMD EPYC).", "r²SCAN+rVV10 force constants in VASP, 4 runs (96 to 99 atoms): 618 to 1,264 s each on 16 vCPUs (AMD EPYC).", "r²SCAN+rVV10 elastic constants in VASP, 6 runs (96 to 99 atoms): 937 to 2,206 s each on 16 vCPUs (AMD EPYC, Intel Xeon).", "HSE06 levels in VASP, 4 runs (96 to 99 atoms): 256 to 581 s each on 16 vCPUs (AMD EPYC, Intel Xeon).", "r²SCAN optical spectrum in VASP, 4 runs (96 to 99 atoms): 1,181 to 2,890 s each on 16 vCPUs (AMD EPYC)."]}